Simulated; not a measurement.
{"formula": "Ta2Ru3Sn2", "space_group": "R3m", "property": "refractive index and optical absorption", "method": {"name": "r²SCAN by independent particles, moved to HSE06's gap, without excitons, local fields, phonons or spin–orbit coupling", "program": "dft", "known_error": "In our tests on 54 crystals with direct gaps over 1.2 eV, it missed the refractive index measured below the gap by 3% on average, while Abbe numbers were about a quarter too high, and absorption near the edge was often only half the measured."}, "notes": ["The onsets share the error of HSE06's gap. In our tests on 13 compounds of Ru, Rh or Os without moments, to which it gave under 2.3 eV, HSE06's gap was always wider than the measured one, by 0.35 eV on average.", "The remaining notes are on the crystal's structure and ground state.", "In an intermetallic compound, boride, carbide or silicide of a transition metal, the gap in r²SCAN can be too wide as well as too narrow."], "caution": "Some of these results are doubtful; see the notes after them.", "structure": {"cell": {"a": 4.431, "c": 21.524}, "sites": [["Ta", "3a", 0, 0, 0], ["Ta", "3a", 0, 0, 0.4939], ["Ru", "3a", 0, 0, 0.1239], ["Ru", "3a", 0, 0, 0.6198], ["Ru", "3a", 0, 0, 0.8724], ["Sn", "3a", 0, 0, 0.254], ["Sn", "3a", 0, 0, 0.743]], "relaxed_in": "r²SCAN", "starting_structure": "a calculated one from the Open Quantum Materials Database"}, "values": {"refractive_index_at_long_wavelengths": 4.65, "electronic_permittivity": 21.7, "refractive_index_at_589_nm": 6.37, "refractive_index_at_589_nm_by_polarisation": {"across c": 6.19, "along c": 6.71}, "birefringence_at_long_wavelengths": 0.104, "birefringence_at_589_nm": 0.517, "abbe_number": null, "onset_of_direct_absorption_at_1_per_μm_eV": 1.56, "onset_above_band_gap_eV": 0.66, "onset_of_direct_absorption_at_10_per_μm_eV": 1.8, "direct_absorption_at_589_nm_per_μm": 42, "efficiency_of_an_ideal_solar_cell_0.5_μm_thick_by_direct_absorption_percent": 14.7}, "ground_state": {"method": "r²SCAN", "program": "dft", "energy_above_hull_meV_per_atom": 0, "magnetic_order": "none"}, "notes_on_the_results": {"notes": ["Every transition is moved up by 0.45 eV, which makes the least direct gap 1.55 eV, as in HSE06. The band gap in HSE06 is 0.90 eV, and without phonons nothing is absorbed between the two.", "The transition across r²SCAN's least direct gap, at Γ, is weak: its Kane energy 2|p|²/m is 0.73 eV, as a mean over polarisations (1.1 across c and 0.00 along c). That is summed over the 2 transitions within about 0.03 eV of the lowest. The first transition at that point whose mean Kane energy is 1 eV or more lies 0.04 eV higher.", "The polarisations' onsets lie close together: their spread, from where one reaches 1 per μm to where all do, is 0.05 eV.", "Up to 9 eV, the mean ε₂, smoothed, has peaks of 28 at 2.2 eV and 31 at 3.0 eV.", "Light of 589 nm lies above the direct gap, so the index there is the real part of a complex one, which we haven't tested and which can change fast with the wavelength. The mean index doesn't rise from 656 nm to 486, where it is 6.47 and 5.02, so it has no Abbe number.", "Sunlight (AM1.5G) offers 52.1 mA/cm² above the band gap of 0.90 eV, of which a film 500 nm thick on a mirror, with no reflection at its front, absorbs 26.8 by direct transitions. With only the radiative loss of a perfect absorber with that gap, a film's efficiency would be 14.7%. With so indirect a gap a real film also absorbs with a phonon's help, as silicon does, and could be far more efficient.", "Spin–orbit coupling, which is left out, narrows the least direct gap by 0.13 eV, and may move the onsets by as much."]}, "run_times": {"this_property": ["HSE06 single point with band energies (7 atoms, 108 k-points, bands at 6 k-points): 18 s on 16 vCPUs (AMD EPYC).", "r²SCAN single point with independent-particle optics, 2 runs (7 atoms, 256 k-points): 22 s (1 k-point for the optics, 36 empty bands) and 12 min (51 empty bands) on 4 vCPUs (AMD EPYC).", "Together these used 56 vCPU-minutes."]}}